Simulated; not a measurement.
{"formula": "ScCo0.25Pt0.75Si", "space_group": "Pnma", "property": "random alloy", "of": {"alloy": "ScCo1-xPtxSi", "x": 0.75}, "method": {"name": "r²SCAN on a special quasirandom cell of 48 atoms, at 0 K and without the entropy of mixing", "program": "The DFT code, and icet 4.0 for the arrangement", "known_error": "We have no test on such alloys, and in our tests on eight alloys of two metals, the mixing energy missed the measured or fitted one by 17 meV per atom on average, and by 48 in Cu–Au."}, "notes": ["The cell's spins were started in the antiferromagnetic order that was found for ScCoSi. No other start was tried, so a lower state may exist, and a real alloy's spins may be disordered. The mixing energy is taken from each end member's own lowest state, which for ScPtSi has no moments.", "In our tests on metals, r²SCAN made strong magnets' moments 14% too large on average, and gave moments to many that have no magnetic order, which can also shift a mixing energy.", "The cell holds only 4 Co atoms, so it is a rough stand-in for a random alloy.", "The formation energy is relative to hcp Sc (ferromagnetic in r²SCAN, unlike the real metal; the moments lower that metal by about 40 meV per Sc atom), ferromagnetic fcc Co (lower in r²SCAN than its usual form), fcc Pt and diamond Si.", "r²SCAN puts the magnetic metals Cr, Fe and Co too low in energy beside many of their compounds, so one that has been made can seem unstable, most of all where that element is among its competing phases. In our tests, the formation energies of CoSb, Co₂P, Zr₂Co, HfCo₂, FeGe, FeSi and Cr₃Si lay about 0.1 to 0.2 eV per atom above measured ones, but those of Pt's alloys with Cr or Fe (CrPt₃, FePt, FePt₃ and Fe₃Pt) lay about as far below."], "structure": {"cell": {"a": 6.548, "b": 4.087, "c": 7.22}, "sites": [["Sc", "4c", 0.0009, 0.25, 0.1988], [{"Co": 0.25, "Pt": 0.75}, "4c", 0.3172, 0.25, 0.9235], ["Si", "4c", 0.2014, 0.25, 0.6006]], "relaxed_in": "r²SCAN", "starting_structure": "one between the relaxed ScCoSi and ScPtSi, both begun in the structure of ScCoSi, which is a calculated one from the Materials Project"}, "values": {"mixing_energy_meV_per_atom": 17.2, "interaction_parameter_eV_per_shared_site": 0.275, "formation_energy_eV_per_atom": -1.133, "net_spin_moment_μB_per_atom": null, "mean_sizes_of_spin_moments_in_atomic_spheres_μB": {"Co": 1.01}, "density_g_per_cm3": 8.05, "volume_Å3_per_atom": 16.1, "volume_above_vegards_law_percent": 0.4}, "ground_state": {"method": "r²SCAN", "program": "dft", "energy_above_hull_meV_per_atom": 17}, "notes_on_the_results": {"notes": ["The mixing energy takes the end members on the cell's own k-points, and would be 17.5 meV per atom with them on their usual meshes. In our tests on small cells of metals, the k-points left errors of up to 4 meV per atom in the mixing energy.", "The cell's net moment of 0.04 μB per atom doesn't count as a value, since it depends on how this one arrangement shares the atoms between the two directions of spin.", "The structure is the supercell's average, in ScCoSi's symmetry, and the atoms lie up to 0.20 Å from its sites. A learned potential took the relaxation's first steps, and DFT finished it."]}, "run_times": {"this_property": ["r²SCAN single point, 15 runs: from 6 s (12 atoms, 180 k-points, light settings) to 3.2 min (24 atoms, 96 k-points, spin-polarised, light settings) on 4 vCPUs, summing to 14 min.", "r²SCAN single point, 5 runs: from 7 s (12 atoms, 560 k-points) to 61 s (24 atoms, 280 k-points, spin-polarised) on 16 vCPUs, summing to 2.5 min.", "r²SCAN relaxation, 2 runs (12 atoms, 224 k-points, spin-polarised, 5 steps): 49 to 94 s each on 4 vCPUs.", "r²SCAN relaxation, 3 runs (spin-polarised, 5 steps): from 4 s to 5 s (both of those: 12 atoms, 224 k-points) on one H100 GPU, summing to 13 s.", "r²SCAN single point with band energies (24 atoms, 280 k-points, bands at 208 k-points, spin-polarised): 87 s on 16 vCPUs (Intel Xeon).", "The learned potential PET-MAD, first guess at the structure, which DFT may not use (12 atoms): 14 s on 4 vCPUs (AMD EPYC).", "r²SCAN single point, 6 runs (12 atoms): from 10 s (168 k-points, light settings) to 24 s (450 k-points) on 4 vCPUs (AMD EPYC), summing to 95 s.", "r²SCAN single point, 3 runs: from 11 s (12 atoms, 500 k-points) to 5.5 min (48 atoms, 5×5×5 k-mesh, spin-polarised) on 16 vCPUs (AMD EPYC), summing to 6.3 min.", "r²SCAN relaxation, 2 runs: 12 s (12 atoms, 192 k-points, 6 steps) and 4.8 min (48 atoms, 4×4×4 k-mesh, spin-polarised, 4 steps) on 16 vCPUs (AMD EPYC).", "r²SCAN relaxation (12 atoms, 90 k-points, 8 steps): 22 s on 4 vCPUs (AMD EPYC).", "r²SCAN single point with band energies (12 atoms, 224 k-points, bands at 219 k-points): 12 s on 16 vCPUs (AMD EPYC).", "The learned potential PET-OMat, relaxations of the shaken end members, with the choice of their supercell (48 atoms): 29 s on 4 vCPUs (AMD EPYC).", "icet and the learned potential PET-OMat, search for a special quasirandom structure, and its relaxation to start DFT from (48 atoms): 45 s on 4 vCPUs (AMD EPYC).", "r²SCAN relaxation, unconverged (48 atoms, 4×4×4 k-mesh, spin-polarised, 6 steps): 11 min on 16 vCPUs (AMD EPYC).", "Together these used 8.4 vCPU-hours and 13 s of an H100.", "Its runs, timed or not, include those on its pure end members."]}}